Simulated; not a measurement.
{"formula": "Mg4Ir3Zn", "space_group": "I4/mmm", "property": "relaxed structure and formation energy", "method": {"name": "r²SCAN", "program": "our DFT code", "known_error": "On alloys and other crystals with few anions or none in our tests, it missed measured formation enthalpies by 0.05 eV per atom and volumes by 1.5% on average. Its competing phases and elements may have used any of our builds. Put on one zero, their energies agreed within 0.13 meV per atom in nine of ten, but about one magnetic run in fifty ended in another state."}, "notes": ["A learned potential took the relaxation's first steps, and DFT finished it. No distortion of lower symmetry was looked for, except any that an order of spins or orbitals brings, so the crystal may be unstable against one.", "The values with spin–orbit coupling rest on a further run, with no atom moved. All the others leave it out. In our tests on six compounds, our DFT code and VASP differed by 0.01 eV per atom on average in the coupling's effect on the formation energy.", "The hull is built from a list of measured and predicted phases of these elements, in the same method. Most of those were relaxed by a learned potential and then loosely by DFT, which in a few left the potential's cell as it was.", "In our tests the cohesive energies of 22 transition metals missed by 0.4 eV per atom on average, and a compound carries its elements' errors in proportion.", "The states at the Fermi level are averaged over about 0.1 eV.", "A label such as Ir1 counts that element's sites, in the structure's order.", "The formation energy is relative to hcp Mg, fcc Ir and hcp Zn.", "Our list of phases has no other structure of this formula, so none was compared."], "values": {"formation_energy_eV_per_atom": -0.334, "energy_above_hull_meV_per_atom": 70, "cohesive_energy_eV_per_atom": 4.04, "band_gap_eV": 0.0, "states_at_fermi_level_per_eV_per_atom": 0.25, "unenhanced_sommerfeld_coefficient_mJ_per_K2_per_mol_of_atoms": 0.59, "density_g_per_cm3": 10.18, "volume_Å3_per_atom": 15.07, "magnetic_order": "none", "formation_energy_with_spin_orbit_eV_per_atom": -0.311, "band_gap_with_spin_orbit_eV": 0.0, "states_at_fermi_level_with_spin_orbit_per_eV_per_atom": 0.28, "dimensions_of_bonding": 3, "is_polar": false, "nearest_neighbours_Å": {"Mg–Ir": 2.66, "Mg–Zn": 2.73}, "neighbours": {"Mg": "6 Ir (2 at 2.66, 2 at 2.67 and 2 at 2.73 Å), 2 Zn at 2.73 Å and 6 Mg (1 at 2.94, 4 at 3.14 and 1 at 3.16 Å)", "Ir1": "8 Mg at 2.73 Å, 2 Ir at 3.06 Å and 4 Zn at 3.14 Å", "Ir2": "8 Mg (4 at 2.66 and 4 at 2.67 Å), 1 Zn at 3.04 Å and 5 Ir (1 at 3.06 and 4 at 3.14 Å)", "Zn": "8 Mg at 2.73 Å and 6 Ir (2 at 3.04 and 4 at 3.14 Å)"}, "lowest_mixture_of_other_formulas": [{"formula": "MgIr", "space_group": "Cmce", "share_of_atoms": 0.5, "formation_energy_eV_per_atom": -0.401, "structure_is_from": "the Materials Project"}, {"formula": "Mg2IrZn", "space_group": "Cmcm", "share_of_atoms": 0.5, "formation_energy_eV_per_atom": -0.406, "structure_is_by_analogy": true}], "energy_above_that_mixture_meV_per_atom": 70}, "structure": {"cell": {"a": 4.447, "c": 12.198}, "sites": [["Mg", "8g", 0, 0.5, 0.1295], ["Ir", "2a", 0, 0, 0], ["Ir", "4e", 0, 0, 0.2506], ["Zn", "2b", 0, 0, 0.5]], "relaxed_in": "r²SCAN", "before_relaxation": {"source": "a calculated one from the Alexandria database", "space_group": "I4/mmm", "cell": {"a": 4.485, "c": 12.362}, "sites": [["Mg", "8g", 0, 0.5, 0.1296], ["Ir", "2a", 0, 0, 0], ["Ir", "4e", 0, 0, 0.2501], ["Zn", "2b", 0, 0, 0.5]]}}, "notes_on_the_results": {"notes": ["No lower state came from starting with parallel spins."]}, "run_times": {"relaxation_and_ground_state": ["The learned potential PET-MAD, first guess at the structure, which DFT may not use (8 atoms): 14 s on 4 vCPUs (AMD EPYC).", "Our DFT code, r²SCAN single point, 5 runs (8 atoms): from 13 s (256 k-points, light settings) to 24 s (800 k-points) on 4 vCPUs (Intel Xeon), summing to 88 s.", "Our DFT code, r²SCAN relaxation (8 atoms, 288 k-points, 4 steps): 16 s on 4 vCPUs (Intel Xeon).", "Our DFT code, r²SCAN relaxation (8 atoms, 800 k-points, 5 steps): 9 s on 16 vCPUs (AMD EPYC).", "Our DFT code, r²SCAN single point with band energies (8 atoms, 400 k-points, bands at 172 k-points): 42 s on 4 vCPUs (Intel Xeon).", "Our DFT code, r²SCAN single point with density of states (8 atoms, 147 k-points, 1,176-point k-mesh for the density of states): 25 s on 4 vCPUs (Intel Xeon).", "Our DFT code, r²SCAN+SOC single point with density of states (8 atoms, 147 k-points, 1,176-point k-mesh for the density of states): 16 s on 16 vCPUs (Intel Xeon).", "Together these used 19 vCPU-minutes."]}}